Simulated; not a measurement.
{"series": "Ions by the loss of OMe from Y(OMe)ₙ, in the gas", "what_changes": "the number of OMe ligands, n", "about": "These values are gathered from the members' own records, and the series may have further members that aren't given here. A pair of members is compared in the methods that have both. The methods disagree on it if two put it in opposite orders, each by more than any stated margin, and it's otherwise too close to tell if one is within that margin. Signs are counted likewise. A percentage is null where the mean size is within the margin. Agreement between methods doesn't show that they're right.", "quantities": [{"quantity": "the threshold at 0 K of dissociative attachment, with the electron on what is lost, in eV", "methods_and_checks": ["A threshold is the least energy that an electron has to bring for the parts at rest, with no barrier or resonance calculated, and a negative one means that the step gives out energy. Single points in PySCF, in a triple-zeta basis with diffuse functions (quadruple zeta for CCSD(T)), on ωB97X-D3(BJ) structures, with a shared spin–orbit shift and, unless the value is vertical, zero-point energy. A member may never have been made. Each ion has the lowest form that any start reached. Other isomers weren't searched for, and may lie lower. Thresholds of attachment aren't checked against measurements."], "members": [{"member": "e⁻ + Y(OMe) → Y + OCH3⁻", "note": "One determinant may give only part of the spin–orbit lowering of the free Y, so thresholds that produce it may be too high.", "ωB97M-V": 3.6, "PBE0-D3(BJ)": 3.56, "r²SCAN-D4": 3.36, "B2GP-PLYP-D3(BJ)": 3.77, "CCSD(T)": 3.77}, {"member": "e⁻ + Y(OMe)2 → Y(OMe) + OCH3⁻", "ωB97M-V": 2.8, "PBE0-D3(BJ)": 3.04, "r²SCAN-D4": 3.23, "B2GP-PLYP-D3(BJ)": 2.94, "CCSD(T)": 2.81}, {"member": "e⁻ + Y(OMe)3 → Y(OMe)2 + OCH3⁻", "ωB97M-V": 3.29, "PBE0-D3(BJ)": 3.1, "r²SCAN-D4": 3.1, "B2GP-PLYP-D3(BJ)": 3.22, "CCSD(T)": 3.26}], "agreement": {"margin": 0.05, "all methods": {"on_each_member's_sign": {"agree": 3, "disagree": 0}, "on_each_pair's_order": {"agree": 2, "disagree": 1}}, "PBE0-D3(BJ) against ωB97M-V": {"on_each_member's_sign": {"agree": 3, "disagree": 0}, "on_each_pair's_order": {"agree": 3, "disagree": 0}, "mean_difference": 0.00333, "mean_absolute_difference_as_percent_of_the_mean_size": 4.9, "mean_absolute_difference_in_changes_between_members_as_percent_of_their_mean_size": 53.8}, "r²SCAN-D4 against ωB97M-V": {"on_each_member's_sign": {"agree": 3, "disagree": 0}, "on_each_pair's_order": {"agree": 2, "disagree": 1}, "mean_difference": 0.0, "mean_absolute_difference_as_percent_of_the_mean_size": 8.9, "mean_absolute_difference_in_changes_between_members_as_percent_of_their_mean_size": 83.8}, "B2GP-PLYP-D3(BJ) against ωB97M-V": {"on_each_member's_sign": {"agree": 3, "disagree": 0}, "on_each_pair's_order": {"agree": 3, "disagree": 0}, "mean_difference": 0.08, "mean_absolute_difference_as_percent_of_the_mean_size": 3.9, "mean_absolute_difference_in_changes_between_members_as_percent_of_their_mean_size": 30.0}, "CCSD(T) against ωB97M-V": {"on_each_member's_sign": {"agree": 3, "disagree": 0}, "on_each_pair's_order": {"agree": 3, "disagree": 0}, "mean_difference": 0.05, "mean_absolute_difference_as_percent_of_the_mean_size": 2.2, "mean_absolute_difference_in_changes_between_members_as_percent_of_their_mean_size": 25.0}}}, {"quantity": "the threshold at 0 K of dissociative ionisation, in eV", "methods_and_checks": ["A threshold is the least energy that an electron has to bring for the parts at rest, with no barrier or resonance calculated, and a negative one means that the step gives out energy. Single points in PySCF, in a triple-zeta basis with diffuse functions (quadruple zeta for CCSD(T)), on ωB97X-D3(BJ) structures, with a shared spin–orbit shift and, unless the value is vertical, zero-point energy. A member may never have been made. Each ion has the lowest form that any start reached. Other isomers weren't searched for, and may lie lower. The check that follows covers only the members that are marked as within it. On 16 measured thresholds of dissociative ionisation (of halomethanes, three hydrides and three carbonyls), ωB97M-V is off by a mean of 0.25 eV (2.1%), which passes the limit of 3% that was set beforehand, as do its trends."], "members": [{"member": "e⁻ + Y(OMe) → Y⁺ + OCH3 + 2 e⁻", "note": "The methods disagree on the spin of Y⁺: the triplet is lower in PBE0-D3(BJ) and r²SCAN-D4, by up to 0.10 eV. The relaxed Y⁺ is taken as the singlet in every method. In ωB97M-V, Y⁺ is a mixture of spins (⟨S²⟩ is 0.51, against 0.00 for a pure singlet), and no energy is corrected for that.", "ωB97M-V": 11.23, "PBE0-D3(BJ)": 11.18, "r²SCAN-D4": 10.91, "B2GP-PLYP-D3(BJ)": 11.39, "CCSD(T)": 11.43}, {"member": "e⁻ + Y(OMe)2 → Y(OMe)⁺ + OCH3 + 2 e⁻", "ωB97M-V": 10.31, "PBE0-D3(BJ)": 10.25, "r²SCAN-D4": 10.27, "B2GP-PLYP-D3(BJ)": 10.37, "CCSD(T)": 10.44}, {"member": "e⁻ + Y(OMe)3 → Y(OMe)2⁺ + OCH3 + 2 e⁻", "ωB97M-V": 10.15, "PBE0-D3(BJ)": 9.95, "r²SCAN-D4": 9.9, "B2GP-PLYP-D3(BJ)": 10.18, "CCSD(T)": 10.31}], "agreement": {"margin": 0.05, "all methods": {"on_each_member's_sign": {"agree": 3, "disagree": 0}, "on_each_pair's_order": {"agree": 3, "disagree": 0}}, "PBE0-D3(BJ) against ωB97M-V": {"on_each_member's_sign": {"agree": 3, "disagree": 0}, "on_each_pair's_order": {"agree": 3, "disagree": 0}, "mean_difference": -0.103, "mean_absolute_difference_as_percent_of_the_mean_size": 1.0, "mean_absolute_difference_in_changes_between_members_as_percent_of_their_mean_size": 13.9}, "r²SCAN-D4 against ωB97M-V": {"on_each_member's_sign": {"agree": 3, "disagree": 0}, "on_each_pair's_order": {"agree": 3, "disagree": 0}, "mean_difference": -0.203, "mean_absolute_difference_as_percent_of_the_mean_size": 1.9, "mean_absolute_difference_in_changes_between_members_as_percent_of_their_mean_size": 25.9}, "B2GP-PLYP-D3(BJ) against ωB97M-V": {"on_each_member's_sign": {"agree": 3, "disagree": 0}, "on_each_pair's_order": {"agree": 3, "disagree": 0}, "mean_difference": 0.0833, "mean_absolute_difference_as_percent_of_the_mean_size": 0.8, "mean_absolute_difference_in_changes_between_members_as_percent_of_their_mean_size": 12.0}, "CCSD(T) against ωB97M-V": {"on_each_member's_sign": {"agree": 3, "disagree": 0}, "on_each_pair's_order": {"agree": 3, "disagree": 0}, "mean_difference": 0.163, "mean_absolute_difference_as_percent_of_the_mean_size": 1.5, "mean_absolute_difference_in_changes_between_members_as_percent_of_their_mean_size": 6.5}}}]}